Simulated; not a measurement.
{"formula": "Sr3Cu2Sc2O5Se2", "space_group": "I4/mmm", "property": "large polarons", "method": {"name": "r²SCAN, by Fröhlich's model and Feynman's solution of it, from the band masses, the Born charges and the vibrations at Γ", "program": "dft", "known_error": "In our tests on six simple semiconductors and halides, the electrons' coupling lay within 20% of the value that follows from measurements in five (listed by Devreese, arXiv:cond-mat/0004497) and was half of it in CuCl (whose measured phonon we took from memory), and holes, edges of d or f bands and compounds of Pb, Bi or Po weren't tested."}, "notes": ["Spin–orbit coupling is left out. Where an edge is made of the levels of Se, other than s levels, it can change that carrier's mass severalfold, and the other values change with the mass.", "Masses are in electron masses, at the polar phonons' energy from each band edge, and α is the Fröhlich coupling. The model leaves out short-range forces, which can trap a carrier whatever its α.", "The remaining notes are on the crystal's structure and ground state.", "r²SCAN binds monovalent Cu in oxides too weakly against divalent Cu and the metal, by about 0.1 eV for each Cu atom in our test against measurement. So it makes Cu₂O unstable against CuO and Cu, though the real one is stable.", "r²SCAN puts Cu's and Ag's filled d levels too high, so such a compound's gap is typically 0.8 to 1.5 eV too narrow, and can close."], "caution": "Some of these results are doubtful; see the notes after them.", "structure": {"cell": {"a": 4.1, "c": 26.681}, "sites": [["Sr", "2a", 0, 0, 0], ["Sr", "4e", 0, 0, 0.1399], ["Cu", "4d", 0, 0.5, 0.25], ["Sc", "4e", 0, 0, 0.4261], ["O", "2b", 0, 0, 0.5], ["O", "8g", 0, 0.5, 0.0834], ["Se", "4e", 0, 0, 0.3045]], "relaxed_in": "r²SCAN", "starting_structure": "a calculated one from the Open Quantum Materials Database"}, "values": {"electron_frohlich_coupling": null, "electron_polaron_binding_meV": null, "electron_polaron_mass_m_e": null, "hole_frohlich_coupling": null, "hole_polaron_binding_meV": null, "hole_polaron_mass_m_e": null, "mean_longitudinal_polar_phonon_meV": null}, "ground_state": {"method": "r²SCAN", "program": "dft", "energy_above_hull_meV_per_atom": 9, "magnetic_order": "none"}, "notes_on_the_results": {"notes": ["A polar vibration is so soft that the coupling depends on small errors in the forces. The lowest polar one lies at 19 cm⁻¹, and its kinetic energy is 86% Sr. Adding (2.5 meV)² to the square of each vibration's energy changes the coupling by more than our limit of 8%.", "ε∞ is 5.39 and ε₀ is too large to be sure of, and 1/ε∞ − 1/ε₀, as a mean over directions, is 0.175. The longitudinal polar modes that screen most lie between 6 and 74 meV. One mean stands for them only roughly. Of all this, only ε∞ counts as a value.", "Electrons, at Γ: the conductivity mass is 0.34, and α uses ⟨√m⟩² = 0.34. Summed over the polar modes, α is 2.52, and with a mean phonon of 28 meV the length √(ħ/2mω) is 19.9 Å. The polaron is bound by 73.7 meV, and its mass is 0.57. None of these numbers for the electrons counts as a value, since they rest on that soft vibration.", "Holes, at Γ: their bands are flat in some direction, so they have no mass, and the model doesn't apply.", "The lowest vibration at Γ, at 19 cm⁻¹, is too near zero to tell whether the crystal would distort."]}, "run_times": {"this_property": ["r²SCAN DFPT Γ-point phonons, permittivity and Born charges with their ground state (14 atoms, 81 k-points, further k-points of its own for the field's response): 48 s on 16 vCPUs (AMD EPYC).", "r²SCAN DFPT Γ-point phonons with their ground state (14 atoms, 256 k-points): 63 s on 16 vCPUs (AMD EPYC).", "r²SCAN single point with band energies (14 atoms, 49 k-points, bands at 49 k-points): 23 s on 4 vCPUs (AMD EPYC).", "Together these used 31 vCPU-minutes."]}}